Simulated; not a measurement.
{"series": "Loss of X from Ge(OtBu)X3 as a radical, in the gas", "what_changes": "the ligand X", "about": "These values are gathered from the members' own records, and the series may have further members that aren't given here. A pair of members is compared in the methods that have both. The methods disagree on it if two put it in opposite orders, each by more than any stated margin, and it's otherwise too close to tell if one is within that margin. Signs are counted likewise. A percentage is null where the mean size is within the margin. Agreement between methods doesn't show that they're right.", "quantities": [{"quantity": "the reaction's enthalpy at 298 K, in kJ/mol", "methods_and_checks": ["Single points, in Gaussian bases, on PBE0-D3(BJ) structures, with shared vibrational and spin–orbit terms. CCSD(T) is in a triple-zeta basis, with MP2's correction to quadruple zeta. A member may never have been made. The check that follows covers only the members that are marked as within it. On 36 measured main-group bond enthalpies (nearly all to H, halogens or alkyls, and none of them to Ga or In), ωB97M-V is off by a mean of 10 kJ/mol (3.1%), and passes the marks that were set beforehand."], "members": [{"member": "GeH3(OtBu) (X = H)", "note": "It's within the check.", "ωB97M-V": 341.8, "PBE0-D3(BJ)": 330.5, "r²SCAN-D4": 330.9, "ωB97M(2)": 347.1, "CCSD(T)": 350.0}, {"member": "GeMe3(OtBu) (X = Me)", "note": "It's within the check.", "ωB97M-V": 332.3, "PBE0-D3(BJ)": 321.9, "r²SCAN-D4": 303.1, "ωB97M(2)": 338.2, "CCSD(T)": 335.7}, {"member": "GeCl3(OtBu) (X = Cl)", "note": "It's within the check.", "ωB97M-V": 376.4, "PBE0-D3(BJ)": 370.3, "r²SCAN-D4": 366.3, "ωB97M(2)": 382.0, "CCSD(T)": 379.7}], "agreement": {"margin": 4.0, "all methods": {"on_each_member's_sign": {"agree": 3, "disagree": 0}, "on_each_pair's_order": {"agree": 3, "disagree": 0}}, "PBE0-D3(BJ) against ωB97M-V": {"on_each_member's_sign": {"agree": 3, "disagree": 0}, "on_each_pair's_order": {"agree": 3, "disagree": 0}, "mean_difference": -9.27, "mean_absolute_difference_as_percent_of_the_mean_size": 2.6, "mean_absolute_difference_in_changes_between_members_as_percent_of_their_mean_size": 11.8}, "r²SCAN-D4 against ωB97M-V": {"on_each_member's_sign": {"agree": 3, "disagree": 0}, "on_each_pair's_order": {"agree": 3, "disagree": 0}, "mean_difference": -16.7, "mean_absolute_difference_as_percent_of_the_mean_size": 4.8, "mean_absolute_difference_in_changes_between_members_as_percent_of_their_mean_size": 43.3}, "ωB97M(2) against ωB97M-V": {"on_each_member's_sign": {"agree": 3, "disagree": 0}, "on_each_pair's_order": {"agree": 3, "disagree": 0}, "mean_difference": 5.6, "mean_absolute_difference_as_percent_of_the_mean_size": 1.6, "mean_absolute_difference_in_changes_between_members_as_percent_of_their_mean_size": 1.4}, "CCSD(T) against ωB97M-V": {"on_each_member's_sign": {"agree": 3, "disagree": 0}, "on_each_pair's_order": {"agree": 3, "disagree": 0}, "mean_difference": 4.97, "mean_absolute_difference_as_percent_of_the_mean_size": 1.4, "mean_absolute_difference_in_changes_between_members_as_percent_of_their_mean_size": 11.1}}}, {"quantity": "the length of the bond that breaks, in Å", "methods_and_checks": ["Relaxed in PBE0-D3(BJ), in the DFT code. On 33 measured gas-phase bond lengths, PBE0-D3(BJ) is off by a mean of 0.009 Å (0.5%), and passes the marks that were set beforehand."], "members": [{"member": "GeH3(OtBu) (X = H)", "PBE0-D3(BJ)": 1.533}, {"member": "GeMe3(OtBu) (X = Me)", "PBE0-D3(BJ)": 1.95}, {"member": "GeCl3(OtBu) (X = Cl)", "PBE0-D3(BJ)": 2.13}]}]}